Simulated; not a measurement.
{"step": "MoO2Cl2* + Si* → MoO2Cl* + SiCl*", "face": "tetragonal MoSi₂(112)", "about": "Part of a network of reactions for the thermal atomic layer deposition of MoSi2 on itself. The slab was cut from the crystal at rev-vdW-DF2's lattice (a = 3.215, c = 7.867 Å), and is 8.3 Å thick, with its lowest 57% of atoms held and Si outermost. In rev-vdW-DF2 it had the lowest surface energy of 19 endings of 9 low-index faces that aren't polar, each in its smallest cell, at chemical potentials midway between those of the film's equilibria with its two neighbouring solids. In rev-vdW-DF2's tests of this slab with Cl, CO and an adatom, a finer k-mesh than the energies' moved an energy of adsorption by up to 0.02 eV (1.8%), a wider cell (where the site was the same) by 0.03 eV (2.3%), and more held layers by 0.09 eV (7.4%), where the percentages are of those energies' mean size. Its outer atoms shift off their symmetric places, in patterns that lie within 0.02 eV a cell of one another. The film is taken to be this form of the crystal, though it may grow in another, or be amorphous.", "method": "Plane-wave PAW DFT in our DFT code. rev-vdW-DF2 made the structures and vibrations, from starts that learned potentials proposed, and r²SCAN+rVV10, optB88-vdW and RPBE are single points on those structures. optB88-vdW is close kin to rev-vdW-DF2, so their agreement shows little, and RPBE has no dispersion, so it binds large fragments too weakly. A star marks what is adsorbed. Each fragment is alone in its cell on a clean face, where a film that grows is crowded and rough. Energies are electronic, with no zero-point energy unless they say so. The slab is Mo24Si60, with its lowest 48 atoms held, in a cell of 1.24 nm² by 25 Å, with a dipole correction. Its k-mesh is 2×2 shifted for structures and 3×3 for energies, which are extrapolated from a Gaussian smearing of 0.2 eV. Each energy had a search for lower electronic states. rev-vdW-DF2's also tested for a magnet, and the other methods have spin only where it found one. Wavenumbers are with the slab held still, so by the reduced mass the stretch of a bond to one of its atoms is too low, by up to about half where that atom is much the lighter. Reactants and products are each at their lowest found, and apart, from runs that aren't among those timed here. For a metal complex that any cycle doses, a whole silane, H2, O2, O3 and N2O, that is only among the forms in which it lands from the gas. Atoms count as bonded within 1.22 times the sum of their covalent radii plus 0.1 Å, and hollows of different stacking aren't told apart.", "search": "The learned potential PET-MAD began 18 scans and 40 guesses with the bonds half made, and refined the lowest, which it also tried at 24 other places. Another learned potential climbed from 32 copies of the lowest tops. DFT tried 3 of the lowest paths, and a lower one may exist. Moves between sites and conformers are taken to be faster than the step. One calculator jumped between all these structures, which is the likely cause of any warning on its trajectory's energy.", "known_errors": ["Against 15 barriers of small molecules on Ru, Rh, Ir and NiAl, derived from measurements (three are those of functionals that match molecular beams, one of them RPBE), the mean absolute error was 0.41 eV (46% of the mean size) in rev-vdW-DF2, 0.50 (55%) in r²SCAN+rVV10, 0.35 (39%) in optB88-vdW and 0.16 (18%) in RPBE. On average rev-vdW-DF2 put the 7 from the gas 0.56 eV (77%) too low, the 5 splittings on the surface 0.29 eV (31%) too low and the 3 recombinations 0.28 eV (22%) too high. In rev-vdW-DF2, 29 differences between them of over 0.2 eV (0.87 on average) were 58% off, and 86% had the right sign. So rev-vdW-DF2 missed our pass mark (0.2 eV and 25%, with differences under 50% off and 85% right in sign). RPBE met it. Trends between faces are barely tested. No measured case had a halogen, a precursor or a large ligand, or was on Mo or a silicide.", "In all 26 whole reactions that were checked against tabulated enthalpies (of metal halides, carbonyls and RuO₄), all four methods put the way from the gaseous precursor to the film too far uphill, by a mean 1.6 to 1.9 eV a molecule (47% to 57% of the mean size). Their spread doesn't show this error, and how it's shared among the steps is unknown.", "A random 162 steps were searched again on PET-MAD alone, about three times as hard and from another seed. In rev-vdW-DF2 its top was over 0.1 eV lower (about 14% of a typical barrier) in 24, and that much higher in 11. Only 10 of the lower ones were converged saddles that lead to the products, and those were at most 0.5 eV lower.", "As a test of the program alone, VASP made r²SCAN+rVV10 single points on the same structures for 1099 steps of smaller fragments without spin. Its barriers differed from our DFT code's by a mean 0.004 eV (0.6% of their mean size), and by at most 0.03."], "outcome": "The top is a saddle that was converged on DFT's forces, with a negative curvature along its mode. DFT relaxations from its two sides gave the structures before and after it. Those could stop at 0.05 eV/Å, so either may be a shelf and no true minimum.", "top_above_the_reactants_eV": {"rev-vdW-DF2": 0.66, "r²SCAN+rVV10": 0.57, "optB88-vdW": 0.65, "RPBE": 0.55, "range": "0.11 eV, 18% of their mean size (0.09 eV without RPBE)"}, "reaction_energy_eV": {"rev-vdW-DF2": -0.47, "r²SCAN+rVV10": -0.73, "optB88-vdW": -0.38, "RPBE": -0.73, "range": "0.35 eV, 61% of their mean size (0.35 eV without RPBE)", "signs": "agree"}, "rates": {"about": "By transition-state theory, at kT/h over the highest in free energy of the top and the two sides, with no tunnelling, diffusion or count of equivalent paths. Where two fragments meet, a constant is per site, and is to be multiplied by both coverages. The adsorbate's atoms vibrate harmonically on a rigid slab, with imaginary modes and those under 50 cm⁻¹ raised to that, which understates the entropy of what is loosely bound.", "°C": [200, 300, 400], "forward": {"rev-vdW-DF2_zero_point_change_to_the_top_eV": -0.02, "rev-vdW-DF2_prefactor_over_the_top_at_300_°C_per_s": "6.5e+12", "log10_rate_constant_per_s": {"rev-vdW-DF2": [5.9, 7.1, 8.0], "r²SCAN+rVV10": [6.9, 7.9, 8.7], "optB88-vdW": [6.0, 7.2, 8.1], "RPBE": [7.2, 8.2, 8.9], "range": [1.3, 1.1, 0.9], "range_without_RPBE": [1.0, 0.8, 0.7]}}, "backward": {"rev-vdW-DF2_zero_point_change_to_the_top_eV": -0.02, "rev-vdW-DF2_prefactor_over_the_top_at_300_°C_per_s": "3.2e+12", "log10_rate_constant_per_s": {"rev-vdW-DF2": [0.6, 2.7, 4.2], "r²SCAN+rVV10": [-1.2, 1.2, 2.9], "optB88-vdW": [1.6, 3.6, 4.9], "RPBE": [-0.9, 1.5, 3.1], "range": [2.8, 2.4, 2.0], "range_without_RPBE": [2.8, 2.4, 2.0]}}}, "in_rev-vdW-DF2": {"apart": {"MoO2Cl2*": "Mo to 1 Mo and 3 Si; O to 1 Si (×2)", "Si*": "Si to 1 Mo and 4 Si", "MoO2Cl*": "Mo to 2 Mo and 5 Si; O to 1 Si (×2)", "SiCl*": "Si to 1 Mo and 4 Si"}, "along_the_path": {"before": {"eV_against_the_top_on_the_structures_mesh": -0.47, "parting_Mo1–Cl3_Å": 2.34, "forming_Cl3–Si6_Å": 5.08, "bonded": "Mo to 1 Mo and 3 Si; Cl to 1 Si; O to 1 Si (×2); Si to 2 Mo and 4 Si"}, "top": {"eV_against_the_top_on_the_structures_mesh": 0.0, "parting_Mo1–Cl3_Å": 2.43, "forming_Cl3–Si6_Å": 2.97, "bonded": "Mo to 1 Mo and 3 Si; O to 1 Si (×2); Si to 2 Mo and 4 Si"}, "after": {"eV_against_the_top_on_the_structures_mesh": -0.8, "parting_Mo1–Cl3_Å": 3.72, "forming_Cl3–Si6_Å": 2.1, "bonded": "Mo to 1 Mo and 3 Si; O to 1 Si (×2); Si to 2 Mo and 4 Si"}}, "at_the_top": {"bonds_to_the_slab_Å": {"Mo1–Si(s)": [2.54, 2.81, 2.96], "Mo1–Mo(s)": [2.98], "O4–Si(s)": [1.67], "O5–Si(s)": [1.66], "Si6–Si(s)": [2.41, 2.51, 2.55, 2.68], "Si6–Mo(s)": [2.98, 3.02]}, "own_bonds_Å": {"Mo1–Cl2": 2.31, "Mo1–Cl3": 2.43, "Mo1–O4": 1.94, "Mo1–O5": 1.95}, "bader_charge_e": -1.92, "bader_charges_e": {"Mo1": 1.61, "Cl2": -0.47, "Cl3": -0.52, "O4": -1.3, "O5": -1.31, "Si6": 0.06}, "work_function_eV": {"clean": 4.58, "with_it": 5.4}, "d_band_centre_of_the_bonded_atoms_when_clean_eV": -0.28, "moment_of_the_cell_μB": 0.3, "largest_move_of_a_slab_atom_Å": 0.85, "wavenumbers_cm-1": "57i 54 70 81 113 126 143 144 218 243 255 263 269 344 490 506 591 630", "structure_Å": "Mo1 0.00 0.00 1.67; Cl2 -0.98 1.88 2.58; Cl3 1.01 -1.76 3.01; O4 -1.46 -1.28 1.67; O5 1.85 0.61 1.75; Si6 1.19 -3.41 0.56; Mo(s) 0.38 -1.02 -1.10; Si(s) -0.54 1.37 -0.40; Si(s) 2.32 0.52 0.16; Si(s) -1.57 -2.00 0.16; Si(s) 1.10 -3.40 -1.85; Mo(s) 3.52 -4.16 -1.14; Si(s) 2.82 -1.79 -0.46; Si(s) -0.51 -4.99 -0.48; Si(s) 2.08 -5.89 0.06"}}, "doubts": ["Some of these results are doubtful; see the notes after them."], "notes_on_the_results": {"doubts": ["MoO2Cl* moves distant atoms of the slab by up to 0.41 Å, so its energy may include a change of the face itself.", "SiCl* moves distant atoms of the slab by up to 0.44 Å, so its energy may include a change of the face itself.", "The top moves an atom of the slab by 0.85 Å, so it doesn't simply lie on the face as that was cut."]}, "run_times": ["a search for a fragment's poses with the learned potential PET-MAD (89 atoms): 1,492 s on 16 vCPUs (AMD EPYC).", "a search for a step's saddles with the learned potential PET-MAD (90 atoms): 2,421 s on 16 vCPUs (AMD EPYC).", "rev-vdW-DF2 search for a saddle and its ends in our DFT code, with the learned potential PET-MAD choosing the steps, 2 runs (90 atoms): 1,024 to 2,286 s each on 16 vCPUs (AMD EPYC).", "rev-vdW-DF2 relaxation of a slab in our DFT code (84 atoms): 23 s on 16 vCPUs (AMD EPYC).", "rev-vdW-DF2 single point on a slab in our DFT code, with a search for lower electronic states, 3 runs (84 to 90 atoms): 16 to 332 s each on 16 vCPUs (AMD EPYC).", "r²SCAN+rVV10 single point on a slab in our DFT code, with a search for lower electronic states, 2 runs (84 to 90 atoms): 92 to 382 s each on 16 vCPUs (AMD EPYC).", "optB88-vdW single point on a slab in our DFT code, with a search for lower electronic states, 2 runs (84 to 90 atoms): 29 to 380 s each on 16 vCPUs (AMD EPYC).", "RPBE single point on a slab in our DFT code, with a search for lower electronic states, 2 runs (84 to 90 atoms): 41 to 264 s each on 16 vCPUs (AMD EPYC).", "searches for saddles and their ends with a learned potential, and not DFT (90 atoms): 23 s on one shared H100.", "rev-vdW-DF2 force constants of an adsorbate by finite differences in our DFT code (90 atoms): 1,355 s on 16 vCPUs (AMD EPYC)."]}